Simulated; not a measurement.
{"film": "amorphous In–Ga–Zn oxide (In:Ga:Zn = 1:1:2)", "defect": "two H in an oxygen vacancy", "method": "Plane-wave PAW DFT in VASP 6.6.1, with the potentials In_d, Ga_d_GW, Zn, O and H, at 450 eV, in a periodic amorphous cell of about 72 metal atoms, made self-consistent at the one k-point (¼, ¼, ¼). Each run begins with a rough one in PBEsol, which in a charged cell gives a BRMIX warning, as it starts from neutral atoms. Every run is a single point at a structure that r²SCAN relaxed in our DFT code, in a cell that a learned potential had quenched. A defect's structure is a minimum from a search about one site. It needn't be the lowest there, nor its charge the stable one. The cell has one defect for about 100 O, and a uniform background cancels any charge. Its O are matched to the perfect film's by the least movement, which also names any vacant site, and a distance from the defect is from the nearest of that site and its H. r²SCAN and LAK are meta-GGAs, and HSE06 is a screened hybrid. A hyperfine coupling, as ESR or ENDOR sees it, is between the cell's one unpaired electron and a nucleus, with the atoms at rest, scalar relativity and no spin–orbit coupling. It has an isotropic (Fermi contact) part and a dipolar one, and its principal values include both. The core's polarisation is included for O, and left out for the metals. The nuclear g-factors are 5.586 for ¹H, −0.758 for ¹⁷O, 1.231 for ¹¹⁵In, 1.344 for ⁶⁹Ga and 0.350 for ⁶⁷Zn, from PySCF's table. An atom's spin is that within its own sphere, so the atoms' spins add up to less than one, and H's small sphere holds only about 37% of a neutral H atom's. The spread is the share of the atoms over which the spin lies, by the participation ratio of their spins' sizes. The pattern's standard deviation is that in field of all the ESR lines together, resolved splittings included, from the couplings of all the cell's In, Ga and H, taken as those isotopes, over all directions, at a g of 2 and in a much greater field. It isn't one line's width, and where one nucleus gives most of it, ESR may see separate lines. In, Ga and Zn count as bonded to O within 2.65, 2.35 and 2.5 Å, and to H within 2.45, 2.2 and 2.25, and H to O within 1.3.", "film's_making": "The film is modelled by 8 cubic, periodic and stoichiometric cells of 162 atoms, with no surface and no hydrogen of their own. A learned potential cooled each from a melt, at 30 K/ps from 1,900 to 700 K, at no pressure. Most compositions were cooled more slowly, but those like this one then tend to crystallise. r²SCAN relaxed the cells to zero pressure, though a cube keeps a shear stress of about 1 GPa, and aged them: it put a vacancy (neutral, and +2) or a proton at each O, or a hydride beside each metal atom, relaxed, undid that and relaxed again, and kept any form that was over 0.04 eV lower with no O–O or metal–metal bond. A wider search can still find lower ones. A sputtered or ALD film isn't made so, and its structure may differ.", "known_errors": "Such a form is almost never the stable one, and many sites have none. Of about 2,100, 99% lay over the mean of the two neighbouring charges in HSE06, and a neutral H atom by 1.7 to 3.2 eV. In eight small radicals in r²SCAN, each element's largest principal values were on average within 3% of those of PySCF with all electrons. In another, whose spin lies in a p orbital of O, r²SCAN's isotropic part there was 50% too large, and HSE06's 4%. At a Zn with spin in its d shell, the core's term that is left out can exceed the isotropic coupling. In six defects' cells in r²SCAN, four k-points moved the largest isotropic coupling by at most 3%, though in three the gap closed, so a larger cell, which wasn't tried, might not hold the electron so. LAK's and HSE06's values are at r²SCAN's structure, and would differ at their own. No second code has repeated a film.", "lab_check": "Against the largest principal values at ten nuclei, of interstitial Zn in ZnSe, H in CaF₂, muonium in MgO and the radicals ZnH, GaO and InO, HSE06's median miss was 5%, with eight within 30%, which passes our bars of 15% and three quarters. r²SCAN's was 5%, and LAK's 6%. But the only Ga and In among them, in GaO and InO, were 46 and 68% too small in HSE06, 30 and 44% in r²SCAN, and 10 and 12% in LAK. We found no measured coupling of a vacancy, or in a film.", "series": "Hyperfine couplings: pairs of H in oxygen vacancies in amorphous In–Ga–Zn oxide (In:Ga:Zn = 1:1:2)", "cell": {"name": "cell 3, site 109", "atoms_with_no_defect": "In18 Ga18 Zn36 O90", "side_Å": 12.61, "film's_density_g/cm³": 5.67}, "charge": "+1", "hydrogen_is": "H₂", "metals_about_the_vacant_site_in_the_perfect_film": "In2Zn2", "atoms_within_4_Å_of_the_defect_or_described_below,_by_their_numbers_in_this_cell,_xyz_in_Å": "the vacant site: 0.09 0.15 0.46; H 161: 0.00 0.00 0.00; H 162: 0.36 -0.40 -0.58; O 158: 1.79 -1.36 -1.20; In 7: -0.17 1.14 2.28; In 16: -1.78 -0.19 -1.25; Zn 50: 1.53 -1.68 0.76; Zn 61: 1.77 -0.07 -2.65; O 125: -0.46 -0.05 -3.06; O 135: -1.54 1.91 -1.07; O 124: 1.56 1.79 -1.82; O 127: -1.64 -2.30 -1.16; O 157: 1.43 2.48 1.52; Zn 63: 2.38 1.98 -0.10; O 147: -3.05 -0.14 0.67; O 74: 0.41 -3.14 0.99; O 116: 2.91 -0.87 1.69; Ga 22: 0.00 2.72 -1.77; O 143: -1.58 0.05 3.44; Ga 29: 2.29 -3.09 -1.46; O 153: -1.83 2.65 1.88; Ga 25: -1.27 -3.38 0.34; Zn 65: -2.53 -1.32 2.44; O 128: 1.15 1.18 3.96; Zn 56: -0.08 -1.77 -4.13; O 160: 3.99 1.09 -0.11; Zn 42: -3.47 1.60 1.43; O 84: 1.86 -1.47 -4.10; In 12: 1.52 4.60 1.10; In 5: 0.82 2.35 5.72; In 11: 2.69 2.67 3.34", "about_this_form": ["In r²SCAN this form's highest filled level lies over the conduction edge or within 0.3 eV of it, so in a larger cell the band may take its electrons."], "electrons": "one more than O²⁻, OH⁻, H⁻ and H₂ need", "energy_over_the_mean_of_the_two_neighbouring_charges'_forms_in_HSE06_in_dft,_which_is_positive_if_this_form_is_never_the_stable_one_eV": 1.68, "spin's_spread": {"r²SCAN": 0.035, "LAK": 0.031, "HSE06": 0.027}, "atom_with_the_most_spin_in_its_sphere": {"r²SCAN": "In 7", "LAK": "In 7", "HSE06": "In 7"}, "nuclei,_which_are_any_H_and_the_atoms_with_the_most_spin_or_contact_density": [{"nucleus": "¹H of atom 162", "neighbours_(and_how_many_O_each_metal_has)": "Zn at 2.20 Å (4 O), In at 2.25 Å (5 O); nearest O at 1.83 and 2.63 Å; H at 0.787 Å", "spin_in_s,_p_and_d": {"r²SCAN": "0.033 0.000 0.000", "LAK": "0.037 0.000 0.000", "HSE06": "0.033 0.000 0.000"}, "isotropic_coupling_MHz": {"r²SCAN": 135, "LAK": 150, "HSE06": 133}, "principal_values_MHz": {"r²SCAN": [133, 135, 138], "LAK": [148, 150, 152], "HSE06": [131, 133, 135]}}, {"nucleus": "¹H of atom 161", "neighbours_(and_how_many_O_each_metal_has)": "In at 2.19 Å (5 O); nearest O at 2.55 and 2.68 Å; H at 0.787 Å", "spin_in_s,_p_and_d": {"r²SCAN": "-0.004 0.006 0.000", "LAK": "-0.006 0.007 0.000", "HSE06": "-0.005 0.006 0.000"}, "isotropic_coupling_MHz": {"r²SCAN": -19.5, "LAK": -26.5, "HSE06": -22.1}, "principal_values_MHz": {"r²SCAN": [5.6, -31.4, -32.8], "LAK": [1.5, -39.7, -41.2], "HSE06": [4.0, -34.5, -35.9]}}, {"nucleus": "¹¹⁵In of atom 7", "neighbours": "O at 2.14, 2.14, 2.21 and 2.27 Å; nearest metal In at 3.40 Å", "from_the_defect_Å": 2.09, "in_the_perfect_film": "O at 2.10, 2.11, 2.15, 2.17 and 2.19 Å; nearest metal Zn at 3.08 Å", "moved_from_there_Å": 0.1, "spin_in_s,_p_and_d": {"r²SCAN": "0.169 0.074 0.006", "LAK": "0.183 0.084 0.003", "HSE06": "0.202 0.074 0.009"}, "isotropic_coupling_MHz": {"r²SCAN": 5399, "LAK": 5650, "HSE06": 5823}, "principal_values_MHz": {"r²SCAN": [5322, 5324, 5552], "LAK": [5558, 5563, 5828], "HSE06": [5738, 5743, 5988]}}, {"nucleus": "¹⁷O of atom 143", "neighbours_(and_how_many_O_each_metal_has)": "Zn at 1.94 Å (5 O), Zn at 1.97 Å (4 O), Zn at 2.12 Å (4 O), In at 2.14 Å (4 O)", "from_the_defect_Å": 3.42, "in_the_perfect_film": "Zn at 1.95 Å (5 O), Zn at 1.99 Å (4 O), In at 2.10 Å (5 O), Zn at 2.12 Å (4 O)", "moved_from_there_Å": 0.04, "spin_in_s,_p_and_d": {"r²SCAN": "0.009 0.069 0.000", "LAK": "0.009 0.075 0.000", "HSE06": "0.010 0.071 0.000"}, "isotropic_coupling_MHz": {"r²SCAN": -83, "LAK": -83, "HSE06": -88}, "principal_values_MHz": {"r²SCAN": [-69, -70, -110], "LAK": [-70, -70, -110], "HSE06": [-73, -74, -117]}}, {"nucleus": "¹⁷O of atom 157", "neighbours_(and_how_many_O_each_metal_has)": "Zn at 1.94 Å (4 O), In at 2.16 Å (6 O), In at 2.21 Å (4 O), In at 2.22 Å (5 O)", "from_the_defect_Å": 2.89, "in_the_perfect_film": "Zn at 2.01 Å (4 O), In at 2.15 Å (6 O), In at 2.17 Å (5 O), In at 2.19 Å (5 O)", "moved_from_there_Å": 0.04, "spin_in_s,_p_and_d": {"r²SCAN": "0.010 0.043 0.000", "LAK": "0.010 0.050 0.000", "HSE06": "0.011 0.044 0.000"}, "isotropic_coupling_MHz": {"r²SCAN": -96, "LAK": -95, "HSE06": -101}, "principal_values_MHz": {"r²SCAN": [-87, -87, -112], "LAK": [-86, -86, -112], "HSE06": [-92, -92, -119]}}, {"nucleus": "¹¹⁵In of atom 12", "neighbours": "O at 2.05, 2.12, 2.16, 2.24, 2.25 and 2.33 Å; nearest metal Zn at 3.01 Å", "from_the_defect_Å": 4.72, "in_the_perfect_film": "O at 2.06, 2.13, 2.14, 2.15, 2.21 and 2.47 Å; nearest metal Zn at 3.05 Å", "moved_from_there_Å": 0.17, "spin_in_s,_p_and_d": {"r²SCAN": "0.006 0.002 0.001", "LAK": "0.005 0.002 0.000", "HSE06": "0.006 0.002 0.001"}, "isotropic_coupling_MHz": {"r²SCAN": 188, "LAK": 149, "HSE06": 163}, "principal_values_MHz": {"r²SCAN": [185, 186, 193], "LAK": [146, 147, 155], "HSE06": [160, 161, 169]}}, {"nucleus": "¹¹⁵In of atom 5", "neighbours": "O at 2.05, 2.13, 2.13, 2.14 and 2.21 Å; nearest metal In at 3.04 Å", "from_the_defect_Å": 5.75, "in_the_perfect_film": "O at 2.05, 2.12, 2.14, 2.16 and 2.19 Å; nearest metal In at 3.04 Å", "moved_from_there_Å": 0.04, "spin_in_s,_p_and_d": {"r²SCAN": "0.004 0.001 0.001", "LAK": "0.003 0.001 0.001", "HSE06": "0.004 0.001 0.001"}, "isotropic_coupling_MHz": {"r²SCAN": 129, "LAK": 94, "HSE06": 104}, "principal_values_MHz": {"r²SCAN": [127, 127, 132], "LAK": [91, 92, 98], "HSE06": [102, 102, 109]}}, {"nucleus": "¹¹⁵In of atom 11", "neighbours": "O at 2.08, 2.09, 2.14, 2.22 and 2.23 Å; nearest metal Zn at 3.04 Å", "from_the_defect_Å": 4.62, "in_the_perfect_film": "O at 2.07, 2.09, 2.14, 2.19 and 2.24 Å; nearest metal In at 3.04 Å", "moved_from_there_Å": 0.06, "spin_in_s,_p_and_d": {"r²SCAN": "0.004 0.000 0.000", "LAK": "0.003 0.000 0.000", "HSE06": "0.003 0.000 0.000"}, "isotropic_coupling_MHz": {"r²SCAN": 116, "LAK": 82, "HSE06": 94}, "principal_values_MHz": {"r²SCAN": [115, 116, 117], "LAK": [81, 81, 83], "HSE06": [93, 93, 95]}}], "ESR_pattern's_standard_deviation_mT": {"whole": {"r²SCAN": 554.9, "LAK": 580.3, "HSE06": 598.1}, "without_the_nucleus_that_adds_most": {"r²SCAN": 30.2, "LAK": 22.6, "HSE06": 24.8}}, "run_times": ["r²SCAN single point with spin, and hyperfine couplings, in VASP (163 atoms): 1,614 s on 16 vCPUs (Intel Xeon).", "LAK single point with spin, and hyperfine couplings, in VASP (163 atoms): 3,291 s on 16 vCPUs (AMD EPYC).", "HSE06 single point with spin, and hyperfine couplings, in VASP (163 atoms): 3,212 s on 32 vCPUs (AMD EPYC)."]}